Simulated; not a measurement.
{"formula": "KCd2RhF8", "space_group": "P2/m", "property": "effective masses", "method": {"name": "r²SCAN without spin–orbit coupling or phonons, as the bare bands' conductivity masses, averaged over each edge's carriers at 300 K", "program": "The DFT code and BoltzTraP2 26.3.1"}, "notes": ["A carrier's mass is the harmonic mean over directions.", "The distance to the next band is the least at one k-point, among the states within 0.1 eV of the edge.", "Values are capped at 50 mₑ. A heavier mass is only rough, and the interpolation's noise can make it far too light.", "Coordinates of k are in the reciprocal axes of the conventional cell.", "The remaining notes are on the crystal's structure and ground state.", "In our tests on compounds of Rh, Ir, Pd, Pt or Au with oxygen or a halogen, the gap in r²SCAN was typically 30 to 50% narrower than HSE06's, which may itself be too wide."], "caution": "Some of these results are doubtful; see the notes after them.", "values": {"electron_mass_mₑ": 1.7, "electron_masses_by_direction_mₑ": {"at 3° from [10−1]": 0.9, "at 6° from [101]": 2.8, "along b": 3.8}, "electron_density_of_states_mass_mₑ": 1.9, "effective_density_of_conduction_states_at_300_K_per_cm3": 6.8e+19, "conduction_bottom_at": "zone-boundary point k = (0.5, 0, 0.5)", "distance_to_the_next_conduction_band_eV": 0.61, "hole_mass_mₑ": 19, "hole_masses_by_direction_mₑ": {"along c": 7.8, "along b": 40, "normal to the bc plane": "over 50"}, "hole_density_of_states_mass_mₑ": 17, "effective_density_of_valence_states_at_300_K_per_cm3": 1.8e+21, "valence_top_at": "zone-boundary point k = (0, 0.5, 0.5)", "distance_to_the_next_valence_band_eV": 0.01}, "structure": {"cell": {"a": 4.817, "b": 7.139, "c": 5.131, "beta": 89.57}, "sites": [["K", "1a", 0, 0, 0], ["Cd", "2l", 0.5, 0.2529, 0.5], ["Rh", "1b", 0, 0.5, 0], ["F", "2m", 0.4296, 0, 0.7373], ["F", "2n", 0.3289, 0.5, 0.7556], ["F", "4o", 0.1446, 0.3035, 0.2357]], "relaxed_in": "r²SCAN", "starting_structure": "a calculated one from the Alexandria database"}, "ground_state": {"method": "r²SCAN", "program": "dft", "energy_above_hull_meV_per_atom": 68, "magnetic_order": "none"}, "notes_on_the_results": {"notes": ["Holes, whose edge lies at the zone-boundary point k = (0, 0.5, 0.5): 7.81 mₑ along c, 39.5 along b and 140 normal to the bc plane, with a harmonic mean of 18.7. Their density-of-states mass, with all bands and valleys, is 17.1 mₑ. At the edge's own wavevector, the next band lies 0.16 eV lower. Among the states within 0.1 eV of the edge, that vertical distance falls to about 0.01 eV.", "The gap of these bands, 2.03 eV, is well under HSE06's with spin–orbit coupling, 3.82, but HSE06 can overstate the gaps of such compounds, so either may be the nearer."], "on_the_method": {"known_error": "We have no test on bands as narrow as its holes', whose masses depend strongly on the functional, and whose real carriers often hop as small polarons."}}, "run_times": {"this_property": ["r²SCAN single point with band energies, 5 runs (12 atoms, 60 k-points): from 6 s (bands at 93 k-points) to 23 s (bands at 320 k-points) on 16 vCPUs (Intel Xeon), summing to 72 s.", "BoltzTraP2, band interpolation and Boltzmann transport (12 atoms, 4 bands, 609 irreducible k-points): 6 s on 4 vCPUs (AMD EPYC).", "Together these used 20 vCPU-minutes."]}}